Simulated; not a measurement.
{"formula": "CaCo3(P2O7)2", "space_group": "P2_1/c", "property": "surface energy and band edges", "of": {"face": "(0 1 0)", "termination": "O (out of CoO3), with PO at 1.29 Å, O at 1.41 Å, CoO2 (out of CoO3) at 1.95 Å and O at 2.28 Å beneath it as cut"}, "method": {"name": "r²SCAN+U (U = 2.3 eV on Co) on a slab", "program": "dft"}, "notes": ["The cut isn't flat, but goes round some atoms.", "The cut breaks 9.3 Co–O (2.07 to 2.17 Å) and 6.2 Ca–O (2.44 to 2.54 Å) bonds per nm², for the two new faces together.", "In the slab, the orbitals that have a U started from the crystal's own filling. The free atoms were slightly shaken. The outer ions' other fillings weren't searched, and one may lie lower.", "The slab is bare and stoichiometric. A learned potential (PET-OMat) chose its cut and starting positions, from which r²SCAN+U relaxed it, with its middle held.", "The remaining notes are on the crystal's structure and ground state.", "In our tests on oxides, the gap in r²SCAN with a U missed measured ones by 0.5 eV on average, and was about as often too wide as too narrow.", "r²SCAN+U can choose the wrong magnetic order, or give one to a crystal that really has none."], "caution": "Some of these results are doubtful; see the notes after them.", "structure": {"cell": {"a": 7.375, "b": 7.649, "c": 9.469, "beta": 111.85}, "sites": [["Ca", "2a", 0, 0, 0], ["Co", "2b", 0.5, 0, 0], ["Co", "4e", 0.3128, 0.1275, 0.4743], ["P", "4e", 0.0969, 0.0655, 0.7041], ["P", "4e", 0.3796, 0.7044, 0.1917], ["O", "4e", 0.1074, 0.5238, 0.804], ["O", "4e", 0.1194, 0.1925, 0.5893], ["O", "4e", 0.1743, 0.6219, 0.1759], ["O", "4e", 0.2236, 0.118, 0.8692], ["O", "4e", 0.3289, 0.6226, 0.6078], ["O", "4e", 0.4711, 0.5789, 0.1128], ["O", "4e", 0.4912, 0.713, 0.3629]], "relaxed_in": "r²SCAN+U (U = 2.3 eV on Co)", "starting_structure": "a calculated one from the Materials Project", "slab": {"atoms": 88, "thickness_A": 15.3, "surface_cell": {"a": 7.37, "b": 9.47, "gamma": 68.1}}}, "values": {"surface_energy_J_per_m2": null, "ionisation_energy_eV": null, "electron_affinity_eV": null}, "ground_state": {"method": "r²SCAN+U", "program": "dft", "energy_above_hull_meV_per_atom": 0, "magnetic_order": "antiferromagnetic"}, "notes_on_the_results": {"notes": ["The slab, or the cell that it's set against, may not have kept the crystal's state of spins and orbitals. So its figures are unreliable, and none is given as a value."], "on_the_method": {"known_error": "None applies, since it gives no value."}}, "run_times": {"this_property": ["The learned potential PET-OMat, first guess at the structure, which DFT may not use (44 atoms): 12 s on 4 vCPUs (Intel Xeon).", "The learned potential PET-OMat, screening and relaxations of candidate slabs, 4 runs: from 4.2 min (at most 96 atoms, 1 face) to 14 min (at most 200 atoms, 8 faces) on 16 vCPUs (AMD EPYC), summing to 31 min.", "r²SCAN+U relaxation in a fixed cell, 8 runs (spin-polarised): from 1.9 min (44 atoms, 36 k-points, 6 steps) to 8.3 min (132 atoms, 6 k-points, cell with vacuum, 7 steps) on 16 vCPUs (AMD EPYC), summing to 40 min.", "r²SCAN+U single point, 10 runs (spin-polarised): from 29 s (44 atoms, 36 k-points) to 4.0 min (132 atoms, 9 k-points, cell with vacuum) on 16 vCPUs (AMD EPYC), summing to 17 min.", "r²SCAN+U single point with band energies, 4 runs (spin-polarised): from 18 s (44 atoms, 12 k-points, bands at 1 k-point) to 7.8 min (132 atoms, 9 k-points, bands at 17 k-points, cell with vacuum) on 16 vCPUs (AMD EPYC), summing to 15 min.", "HSE06 single point with band energies (44 atoms, 12 k-points, bands at 3 k-points, spin-polarised): 2.6 min on 16 vCPUs (AMD EPYC).", "HSE06 single point, 2 runs (88 atoms, 4 k-points, spin-polarised, cell with vacuum): 4.5 h each on 32 vCPUs (AMD EPYC).", "Together these used 318 vCPU-hours.", "These runs were for 3 cuts of its faces together."]}}